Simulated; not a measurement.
{"formula": "Rb3USe4", "space_group": "P2/c", "property": "altermagnetism and spin splitting", "method": {"name": "r²SCAN+rVV10", "program": "dft", "known_error": "Its classing of a given order agreed with a second analysis for all 137 antiferromagnets in our tests, so it is as sure as the calculated order and structure."}, "notes": ["The values leave out spin–orbit coupling.", "The remaining notes are on the crystal's structure and ground state.", "A partly filled 5f shell has several states in r²SCAN, and a calculation can end in one that is up to 0.1 eV per atom above the lowest, with another gap and another ranking of the magnetic orders.", "The moments on uranium are the spins alone, without the orbital moment, which opposes the spin and is usually as large or larger. The real moments on uranium, and their order, may be quite different, or they may vanish.", "r²SCAN puts the filled 5f levels of uranium too high and the empty ones too low, so the real gap may be much wider than r²SCAN's.", "With spin–orbit coupling a gap in r²SCAN+rVV10 is usually too narrow, so it needn't be nearer the real one than the gap without.", "r²SCAN+rVV10 can choose the wrong magnetic order, or give one to a crystal that really has none."], "caution": "The crystal's structure or ground state is in some doubt; see the notes after the results.", "structure": {"cell": {"a": 8.323, "b": 9.352, "c": 7.546, "beta": 109.26}, "sites": [["Rb", "2e", 0, 0.1093, 0.25], ["Rb", "2e", 0, 0.6097, 0.25], ["Rb", "2f", 0.5, 0.3891, 0.25], ["U", "2f", 0.5, 0.8825, 0.25], ["Se", "4g", 0.2835, 0.3174, 0.5474], ["Se", "4g", 0.3142, 0.0991, 1.0022]], "relaxed_in": "r²SCAN+rVV10", "starting_structure": "a calculated one from the Alexandria database"}, "values": {"is_altermagnet": false, "largest_spin_moment_within_a_sphere_μB": 1.35}, "ground_state": {"method": "r²SCAN+rVV10", "program": "dft", "energy_above_hull_meV_per_atom": 0, "magnetic_order": "antiferromagnetic"}, "notes_on_the_results": {"notes": ["In the calculated order, spins are opposed in all of the U–U pairs at 4.37 Å. The real crystal's pattern can be another.", "It isn't an altermagnet, since a translation takes one spin's atoms to the other's, which makes the two spins' bands the same at every k-point. None of the orders that were searched is one.", "The remaining notes are on the crystal's structure and ground state.", "The ground state's band edges weren't searched for again with spin–orbit coupling, so its gap with that may be too wide."]}}